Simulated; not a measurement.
{"formula": "BaMnCl5", "space_group": "Cc", "property": "electric field gradients and quadrupole couplings", "method": {"name": "r²SCAN+U+rVV10 (U = 1.7 eV on Mn)", "program": "dft", "known_error": "In our tests on 74 crystals, none a known magnet or with a U, 83 quadrupole couplings lay typically 10% from the measured ones, but small ones can be far off, and in four salts with nearly degenerate d orbitals Fe's Mössbauer splittings were mostly 1.6 to 3 times too large."}, "notes": ["The gradients are for atoms at rest. Vzz is the tensor's principal value of largest size. A coupling is the size of eQVzz/h, for the isotope's tabulated quadrupole moment Q (Stone, IAEA, INDC(NDS)-0833, 2021). A site's number counts its element's sites in the structure's order.", "The gradients are those of the magnetic state, whose order, uneven filling of the orbitals or slight distortion can give a site a gradient or an asymmetry that the structure's symmetry forbids. Where it makes a site's atoms differ, the largest is given. An NQR line leaves out the hyperfine field of that order, which would split it.", "The remaining notes are on the crystal's structure and ground state.", "In our tests on five chlorides and bromides, the gap in r²SCAN with a U was up to 1.5 eV too narrow.", "r²SCAN+U+rVV10 can choose the wrong magnetic order, or give one to a crystal that really has none."], "caution": "Some of these results are doubtful; see the notes after them.", "structure": {"cell": {"a": 10.875, "b": 6.453, "c": 11.077, "beta": 116.77}, "sites": [["Ba", "4a", 0, 0.0254, 0], ["Mn", "4a", -0.0003, 0.4972, 0.26], ["Cl", "4a", 0.1262, 0.1993, 0.2988], ["Cl", "4a", 0.1947, 0.3108, 0.8612], ["Cl", "4a", 0.307, 0.1901, 0.6344], ["Cl", "4a", 0.3757, 0.2993, 0.1996], ["Cl", "4a", 0.4961, 0.0305, 0.9902]], "relaxed_in": "r²SCAN+U+rVV10 (U = 1.7 eV on Mn)", "starting_structure": "a calculated one from the Alexandria database"}, "values": {"sites": {"Ba": {"Vzz_1e21_V_per_m2": 4.0, "asymmetry": 0.15, "isotope": "137Ba", "quadrupole_coupling_size_MHz": 22.8, "highest_NQR_line_MHz": 11.5}, "Mn": {"Vzz_1e21_V_per_m2": 1.18, "asymmetry": 0.74, "isotope": "55Mn", "quadrupole_coupling_size_MHz": 9.4, "highest_NQR_line_MHz": 2.59}, "Cl1": {"Vzz_1e21_V_per_m2": 13.4, "asymmetry": 0.37, "Vzz_axis": "towards a neighbouring Mn", "isotope": "35Cl", "quadrupole_coupling_size_MHz": 26.4, "highest_NQR_line_MHz": 13.5}, "Cl2": {"Vzz_1e21_V_per_m2": 14.8, "asymmetry": 0.23, "Vzz_axis": "towards a neighbouring Mn", "isotope": "35Cl", "quadrupole_coupling_size_MHz": 29.1, "highest_NQR_line_MHz": 14.7}, "Cl3": {"Vzz_1e21_V_per_m2": 14.7, "asymmetry": 0.29, "Vzz_axis": "towards a neighbouring Mn", "isotope": "35Cl", "quadrupole_coupling_size_MHz": 29.1, "highest_NQR_line_MHz": 14.8}, "Cl4": {"Vzz_1e21_V_per_m2": 13.4, "asymmetry": 0.36, "Vzz_axis": "towards a neighbouring Mn", "isotope": "35Cl", "quadrupole_coupling_size_MHz": 26.5, "highest_NQR_line_MHz": 13.5}, "Cl5": {"Vzz_1e21_V_per_m2": -7.84, "asymmetry": 0.85, "Vzz_axis": "at 84° to its shortest bond (to Mn)", "isotope": "35Cl", "quadrupole_coupling_size_MHz": 15.5, "highest_NQR_line_MHz": 8.63}}}, "ground_state": {"method": "r²SCAN+U+rVV10", "program": "dft", "energy_above_hull_meV_per_atom": 12, "magnetic_order": "antiferromagnetic"}, "notes_on_the_results": {"notes": ["By Löwdin's projections, Cl2's p orbital along the axis of Vzz holds 1.66 electrons, and the two across it 1.90 each on average; Cl3's p orbital along the axis of Vzz holds 1.67 electrons, and the two across it 1.90 each on average; Cl4's p orbital along the axis of Vzz holds 1.68 electrons, and the two across it 1.88 each on average. These counts move charge from anions to cations, so they compare only between sites with like neighbours, and to about 0.03 electron. In our tests such counts followed large changes of a gradient, but not always those of about 10%.", "Where the asymmetry is near 1, Vzz's sign and axis say little.", "The remaining notes are on the crystal's structure and ground state.", "The electrons with a U may settle in several states, and this is the lowest that a search found in this cell."]}, "run_times": {"this_property": ["r²SCAN+U+rVV10 single point with electric field gradients (28 atoms, 60 k-points, spin-polarised): 1.8 min on 16 vCPUs (Intel Xeon).", "r²SCAN+U+rVV10 single point (28 atoms, 60 k-points, spin-polarised): 96 s on 16 vCPUs (Intel Xeon).", "Together these used 54 vCPU-minutes."]}}